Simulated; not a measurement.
{"formula": "Na2YPaS4", "space_group": "P2/m", "property": "magnetic ground state among collinear orders", "method": {"name": "r²SCAN", "program": "dft", "known_error": "On compounds of Ce, Yb and the actinides in our tests, it told rightly whether a magnet has a net moment or is an antiferromagnet in 29 of 41, and gave moments to 30 of 43 that have no magnetic order. Its competing phases and elements may have used any of our builds. Put on one zero, their energies agreed within 0.13 meV per atom in nine of ten, but about one magnetic run in fifty ended in another state."}, "notes": ["The moments are spins alone, and a site's is that within a sphere whose radius is about 0.4 of its atom's shortest bond.", "The values with spin–orbit coupling rest on a further run, with no atom moved and the spins started along c. All the others leave it out.", "Few compounds of Pa have been made, so a missing competing phase is likelier than usual.", "A partly filled 5f shell has several states in r²SCAN, and a calculation can end in one that is up to 0.1 eV per atom above the lowest, with another gap and another ranking of the magnetic orders.", "The moments on protactinium are the spins alone, without the orbital moment, which opposes the spin and is usually as large or larger. The real moments on protactinium, and their order, may be quite different, or they may vanish.", "r²SCAN puts the filled 5f levels of protactinium too high and the empty ones too low, which can close a gap.", "r²SCAN can give a metal moments that are too large, or that the real one lacks, and can choose the wrong order."], "caution": "Some of these results are doubtful; see the notes after them.", "structure": {"cell": {"a": 6.94, "b": 3.941, "c": 7.082, "beta": 108.75}, "sites": [["Na", "1a", 0, 0, 0], ["Na", "1e", 0.5, 0.5, 0], ["Y", "1f", 0, 0.5, 0.5], ["Pa", "1g", 0.5, 0, 0.5], ["S", "2m", 0.2424, 0, 0.7313], ["S", "2n", 0.2503, 0.5, 0.2645]], "relaxed_in": "r²SCAN", "starting_structure": "a calculated one from the Alexandria database"}, "values": {"magnetic_order": "antiferromagnetic", "kind_of_order_is_decided_in_this_method": true, "net_moment_μB_per_formula_unit": 0.0, "site_moments_μB": {"Y": [0.07, -0.07], "Pa": [1.21, -1.21]}, "with_spin_orbit": {"sizes_of_spin_moments_μB": {"Pa": 1.11}}, "without_it_on_the_same_k_points": {"sizes_of_spin_moments_μB": {"Pa": 1.21}}, "list_of_orders": [{"order": "the ground state's order (spins opposed in none of the Pa–Pa pairs at 3.94 Å, none at 6.94 Å and all at 7.08 Å)", "energy_meV_per_magnetic_atom": -9.0}, {"order": "parallel spins", "energy_meV_per_magnetic_atom": 0}, {"order": "spins opposed in none of the Pa–Pa pairs at 3.94 Å, all at 6.94 Å and none at 7.08 Å", "energy_meV_per_magnetic_atom": 15.4}, {"order": "spins opposed in none of the Pa–Pa pairs at 3.94 Å, all at 6.94 Å and all at 7.08 Å", "energy_meV_per_magnetic_atom": 16.8}, {"order": "spins opposed in all of the Pa–Pa pairs at 3.94 Å, all at 6.94 Å and none at 7.08 Å", "energy_meV_per_magnetic_atom": 136}]}, "ground_state": {"method": "r²SCAN", "program": "dft", "energy_above_hull_meV_per_atom": 46}, "notes_on_the_results": {"notes": ["By their coarse meshes of k-points, the list's energies can be several meV off.", "Spins are parallel out to 6.94 Å, and opposed in all of the Pa–Pa pairs at 7.08 Å and in none at 7.88 Å. The spins form alternating (001) layers, 6.7 Å apart.", "This is the lowest state found from nine collinear starts. The list's distances and energies, per Pa, are from rougher runs with fewer k-points, on the structure relaxed from parallel spins. With the full k-points, and relaxed only where that promised a gain, this state lies 8.4 meV per Pa below parallel spins. Relaxing this order promised next to no gain, so its structure is the one to which the parallel start relaxed. The list leaves out further states, from +137 up.", "Spin–orbit coupling takes the ground state's density of states at the Fermi level from 0.20 to 0.31 per eV per atom."]}}